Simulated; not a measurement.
{"formula": "LaYb3S6", "space_group": "P2_1/m", "property": "orbital make-up of the electronic states", "method": {"name": "r²SCAN+rVV10, with Löwdin's projections of the states", "program": "our DFT code", "known_error": "In our tests on 61 crystals, our DFT code and VASP agreed within 0.05 eV on a centre and 1 point on a share nine times in ten, but another choice of orbitals often changes a share by 10 to 60% of itself, and typically moves a centre by 0.1 eV, or by 0.3 for an early metal's d and 0.7 for a metal's p."}, "notes": ["Our DFT code projects the states on free atoms' orbitals, made orthogonal by Löwdin's method, and our own script averages over energy, so counts and shares are approximate.", "A shell's centre is the mean energy of the middle 80% of its filled states, over all its element's atoms, and its marks are the means around their 10% and 90% points. Its count includes its share of the bonds, so a formally empty shell has one too.", "Energies are from the Fermi level, and states are counted down to −12 eV, or −17 for La 5d, Yb 5d and S 3p. A shell may have gaps between its marks, so its centre is a mean and needn't be a level. Weight in a distant band can pull a mark far out, and the centre too.", "Densities of states are of both spins, and are converged to about 5%, except beside narrow peaks and in dips. Those at the Fermi level are averaged over about 0.1 eV, so beside a steep edge they take in its tail.", "The rest of the states lies in shells that aren't named, such as most elements' outer s, or in no orbital, as between the atoms. Most metals' empty p shells aren't projected on, so their neighbours' counts and shares take in part of that weight.", "The d shells of La and Yb are wide enough to take in part of the neighbours' states, so their weight in the filled states and at the Fermi level can be too high.", "The f shell of La is empty in the free atom, so its count is mixed in from other states, and its weight in the filled states and at the Fermi level depends much on the projection.", "These states are calculated without spin–orbit coupling, which would split Yb 4f.", "The remaining notes are on the crystal's structure and ground state.", "r²SCAN binds trivalent Yb too weakly, by about 0.6 eV for each Yb atom beyond its usual error, and divalent YbCl₂ by 0.4, in our tests against measurement. It also puts Yb's filled 4f levels too high, which narrows the gap of a compound of divalent Yb or closes it.", "r²SCAN+rVV10 can give a metal moments that are too large, or that the real one lacks, and can choose the wrong order."], "caution": "The crystal's structure or ground state is in some doubt; see the notes after the results.", "structure": {"cell": {"a": 11.234, "b": 3.984, "c": 10.858, "beta": 108.52}, "sites": [["La", "2e", 0.1991, 0.25, 0.0549], ["Yb", "2e", 0.0005, 0.25, 0.6836], ["Yb", "2e", 0.3345, 0.25, 0.4503], ["Yb", "2e", 0.5866, 0.25, 0.1615], ["S", "2e", 0.1075, 0.25, 0.4759], ["S", "2e", 0.2531, 0.25, 0.8009], ["S", "2e", 0.5515, 0.25, 0.3909], ["S", "2e", 0.5928, 0.25, 0.9173], ["S", "2e", 0.768, 0.25, 0.7266], ["S", "2e", 0.9609, 0.25, 0.1194]], "relaxed_in": "r²SCAN+rVV10", "starting_structure": "a calculated one from the Materials Project"}, "values": {"filled_shells": {"La 5d": {"electrons_per_atom": 1.8, "centre_eV": null, "lower_mark_eV": null, "upper_mark_eV": -0.9}, "La 4f": {"electrons_per_atom": 0.2, "centre_eV": -1.56, "lower_mark_eV": -4.8, "upper_mark_eV": -0.4}, "Yb 5d": {"electrons_per_atom": 1.9, "centre_eV": null, "lower_mark_eV": null, "upper_mark_eV": -1.1}, "Yb 4f": {"electrons_per_atom": 13.3, "centre_eV": -1.65, "lower_mark_eV": -2.4, "upper_mark_eV": -0.9}, "S 3p": {"electrons_per_atom": 4.6, "centre_eV": -2.01, "lower_mark_eV": -3.5, "upper_mark_eV": -0.6}}, "states_at_the_fermi_level_per_eV_per_atom": 0.47, "mean_states_per_eV_per_atom_in_ranges_from_the_fermi_level": {"−1.5 to 0 eV": 1.57, "−0.3 to 0 eV": 0.34, "0 to 0.3 eV": 0.92, "0 to 1.5 eV": 0.2}, "shares_at_the_fermi_level_percent": {"Yb 4f": 76, "S 3p": 20, "Yb 5d": 2, "La 5d": 1, "the rest": 1}, "states_at_the_fermi_level_per_eV_per_atom_of_its_element": {"La 5d": 0.025, "La 4f": 0.015, "Yb 5d": 0.025, "Yb 4f": 1.2, "S 3p": 0.16}}, "ground_state": {"method": "r²SCAN+rVV10", "program": "our DFT code", "energy_above_hull_meV_per_atom": 56, "magnetic_order": "antiferromagnetic"}, "notes_on_the_results": {"notes": ["Part of La 5d lies far down, among the s bands, which pull its lower mark down to −11.6 eV, and can pull its centre too, which comes out at −3.34 eV, so neither is given as a value.", "Part of Yb 5d lies far down, among the s bands, which pull its lower mark down to −11.8 eV, and can pull its centre too, which comes out at −4.59 eV, so neither is given as a value.", "Within 1.5 eV of the Fermi level the density of states, per eV and atom and averaged over about 0.1 eV, is highest (3.69) at −1.00 eV. It stays above half of that from −1.18 to −0.78 eV. Within 1.5 eV of the Fermi level it is lowest (0.000) at +1.15 eV.", "The remaining notes are on the crystal's structure and ground state.", "The crystal's relaxation moved far from the starting structure.", "With an open 4f shell on Yb, the crystal may really have a gap: in our tests r²SCAN left none in NaYbS₂, to which HSE06 gave 2.2 eV."]}, "run_times": {"this_property": ["Our DFT code, r²SCAN+rVV10 single point with density of states, with its SCF unconverged (40 atoms, 80 k-points, 441-point k-mesh for the density of states, spin-polarised): 30 min on 16 vCPUs (AMD EPYC).", "Our DFT code, r²SCAN+rVV10 single point with density of states, 2 runs (40 atoms, 441-point k-mesh for the density of states, spin-polarised): 38 min (210 k-points) and 99 min (80 k-points) on 32 vCPUs.", "Together these used 81 vCPU-hours."]}}